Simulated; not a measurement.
{"formula": "SrHfS3", "space_group": "Pnma", "property": "point defect", "of": {"defect": "Eu on Sr's site"}, "method": {"name": "r²SCAN supercell at one k-point, searched from several starting structures in PBEsol, corrected for its size, and set against HSE06's band edges", "program": "VASP 6.6.1, with our DFT code for the band edges and the permittivity, and pydefect 0.10.1 for the correction", "known_error": "Levels of a 4f shell weren't checked against measurement, but in r²SCAN Eu's lay 1.1 and 2.9 eV nearer the valence band, in two crystals, than an empirical model of spectra puts them; formation energies were 0.5 eV off for Schottky and Frenkel pairs, nearly all in halides, and a like calculation of neutral oxygen vacancies was 0.8 eV off."}, "notes": ["Charges from +3 to −1 were calculated, in a supercell of 60 atoms whose images lie 9.8 Å apart. There, at one mean-value k-point, away from Γ, VASP relaxed 17 defect structures with PBEsol, and then, with r²SCAN, the best at each charge that the defect held. A relaxation stops, often at its first step in the second functional, once it is predicted to gain under 4 meV more in the first or 8 meV in the second, and that gain is counted. One that runs out of steps may have up to 50 meV left. The size correction (after Kumagai and Oba) uses a static permittivity of 36 to 40 by axis.", "Where Eu has a partly filled d or f shell, its levels are less sure, since r²SCAN misplaces such a shell. Spin–orbit coupling is left out, though it is strong in the f shell of Eu.", "Each charge's spin was set by Hund's rule. Only the nearest neighbours are listed, so longer bonds may be left out.", "The remaining notes are on the crystal's structure and ground state.", "The gap in r²SCAN is typically 20 to 30% too narrow, by our tests.", "With spin–orbit coupling a gap in r²SCAN is usually too narrow, so it needn't be nearer the real one than the gap without."], "caution": "The crystal's structure or ground state is in some doubt; see the notes after the results.", "values": {"host_band_gap_eV": 2.32, "stable_charges": [1, 0], "transition_levels": [{"charges": "+1/0", "above_valence_band_eV": 0.95, "below_conduction_band_eV": 1.37}], "formation_energy_with_fermi_level_at_valence_band_top_eV": {"+1": -0.97, "0": -0.02}, "formation_energy_with_fermi_level_in_mid_gap_eV": -0.02, "growth_for_these_energies": {"favours_the_defect": "most", "chemical_potentials_from_elements_at_0_K_eV": {"Eu": -3.39, "Sr": -3.39}, "in_equilibrium_with": ["solid EuHfS₃ from the Materials Project"]}, "unpaired_electrons": {"+1": 6, "0": 7}, "capture_of_a_carrier": {"charge_before": 1, "captures": "electron", "zero_phonon_line_eV": 1.37, "relaxation_energy_eV": 0.26, "mean_phonon_energy_meV": 29, "huang_rhys_factor": 8.9, "classical_barrier_to_nonradiative_capture_eV": 1.23, "emission_peak_if_radiative_eV": 1.12, "emission_width_at_300_K_eV": 0.28}}, "structure": {"cell": {"a": 7.088, "b": 9.746, "c": 6.741}, "sites": [["Sr", "4c", 0.0768, 0.25, 0.4768], ["Hf", "4a", 0, 0, 0], ["S", "4c", 0.4823, 0.25, 0.5941], ["S", "8d", 0.1981, 0.548, 0.694]], "relaxed_in": "r²SCAN", "starting_structure": "a calculated one from the Materials Project"}, "ground_state": {"method": "r²SCAN", "program": "our DFT code", "energy_above_hull_meV_per_atom": 7, "magnetic_order": "none"}, "notes_on_the_results": {"notes": ["Aligned by the mean electrostatic potential, HSE06's valence-band top lies 0.35 eV below r²SCAN's, and its conduction-band bottom 0.14 eV above r²SCAN's, whose gap is 1.83 eV with the supercell's settings. These values leave out spin–orbit coupling, which narrows the ground state's gap by 0.11 eV. Unless it is said below, a deep level stays put while those edges move, so its depth changes by that edge's shift.", "At a charge of +1, with six unpaired electrons and 94% of the atoms' spin on one Eu, it has 8 S at 2.87 to 3.29 Å, where Sr had 8 S at 2.97 to 3.36 Å. At a charge of 0, with seven unpaired electrons and 97% of the atoms' spin on one Eu, it has 8 S at 2.93 to 3.34 Å, where Sr had 8 S at 2.97 to 3.36 Å.", "At a charge of +1 the defect can capture an electron from the conduction-band bottom, which frees 1.37 eV. The atoms then move, by 1.4 amu^½ Å in mass-weighted distance, and give 0.26 eV to phonons, so the emission peaks at 1.12 eV. Of that relaxation, 0.17 eV is the correction for the cell's size, mostly for the ions' polarisation beyond it. The motion and its forces are only those within the cell. By the forces that set off that motion, the phonons' mean energy is 29 meV, and so the Huang–Rhys factor is 8.9. That makes the band 0.20 eV wide at half its height in the cold, and 0.28 eV at 300 K. The two states' parabolas cross 1.2 eV up, which is the classical barrier to capture without light. Any error in HSE06's gap passes into these energies. Stiff modes rule the phonons' mean energy, so the Huang–Rhys factor is a lower bound. This isn't the light of a transition within Eu's own d or f shells, which wasn't calculated. In our tests in GaN, this method's emission peaks were 0.15 to 0.9 eV too low.", "With the Fermi level less than 0.97 eV above the valence-band top its energy is below zero, so it would form until it had pushed the Fermi level back. When neutral it costs about nothing, so it mixes freely with the host.", "The remaining notes are on the crystal's structure and ground state.", "The crystal lies 7 meV per atom above another structure of this formula, one from OQMD in space group Pnma too but with its atoms arranged differently."]}, "run_times": {"this_property": ["Our DFT code, r²SCAN single point (20 atoms, 24 k-points): 33 s on 4 vCPUs (AMD EPYC).", "Our DFT code, HSE06 single point with band energies (20 atoms, 24 k-points, bands at 5 k-points): 4.3 min on 16 vCPUs (AMD EPYC).", "Our DFT code, r²SCAN single point with band energies (20 atoms, 54 k-points, bands at 4 k-points): 37 s on 4 vCPUs (AMD EPYC).", "Our DFT code, r²SCAN DFPT Γ-point phonons, permittivity and Born charges with their ground state (20 atoms, 36 k-points, further k-points of its own for the field's response): 3.1 min on 16 vCPUs (AMD EPYC).", "pydefect, finite-size charge corrections, 19 runs: 2 to 3 s each on 4 vCPUs, summing to 43 s.", "Its runs, timed or not, include those on the perfect crystal, and any on an element, but not those behind its hull of competing phases."]}}